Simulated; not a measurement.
{"formula": "Gd(IO3)3", "space_group": "P2_1/c", "property": "refractive index and optical absorption", "method": {"name": "r²SCAN by independent particles, moved to HSE06's gap, without excitons, local fields, phonons or spin–orbit coupling", "program": "dft", "known_error": "We have no test on magnets, and in our tests on 54 other crystals with direct gaps over 1.2 eV, it missed the refractive index measured below the gap by 3% on average."}, "notes": ["Coordinates of k are in the reciprocal axes of the conventional cell.", "The remaining notes are on the crystal's structure and ground state.", "The gap in r²SCAN is typically 20 to 30% too narrow, by our tests.", "r²SCAN can choose the wrong magnetic order, or give one to a crystal that really has none."], "caution": "The crystal's structure or ground state is in some doubt; see the notes after the results.", "values": {"refractive_index_at_long_wavelengths": 1.97, "electronic_permittivity": 3.89, "refractive_index_at_589_nm": 2.02, "refractive_index_at_589_nm_by_polarisation": {"along b": 1.97, "at 39° from c": 2.02, "at 49° from a": 2.07}, "birefringence_at_long_wavelengths": 0.096, "birefringence_at_589_nm": 0.104, "abbe_number": 29, "onset_of_direct_absorption_at_1_per_μm_eV": 5.04, "onset_above_band_gap_eV": 0.13, "onset_of_direct_absorption_at_10_per_μm_eV": 5.26, "direct_absorption_at_589_nm_per_μm": 0, "efficiency_of_an_ideal_solar_cell_0.5_μm_thick_by_direct_absorption_percent": 0.0}, "structure": {"cell": {"a": 7.159, "b": 8.58, "c": 13.452, "beta": 99.55}, "sites": [["Gd", "4e", 0.1724, 0.2432, 0.1447], ["I", "4e", 0.167, 0.7058, 0.1114], ["I", "4e", 0.2684, 0.0225, 0.89], ["I", "4e", 0.3293, 0.5437, 0.8573], ["O", "4e", 0.0218, 0.5251, 0.3879], ["O", "4e", 0.0298, 0.1684, 0.4884], ["O", "4e", 0.1495, 0.6932, 0.8243], ["O", "4e", 0.1548, 0.5269, 0.182], ["O", "4e", 0.2291, 0.2093, 0.825], ["O", "4e", 0.3215, 0.08, 0.0204], ["O", "4e", 0.3387, 0.0297, 0.2318], ["O", "4e", 0.3637, 0.6641, 0.047], ["O", "4e", 0.4711, 0.1717, 0.6363]], "relaxed_in": "r²SCAN", "starting_structure": "a measured one from the Crystallography Open Database"}, "ground_state": {"method": "r²SCAN", "program": "dft", "energy_above_hull_meV_per_atom": 5, "magnetic_order": "ferromagnetic", "kind_of_order_is_decided_in_this_method": false}, "notes_on_the_results": {"notes": ["Every transition is moved up by 0.95 eV, which makes the least direct gap 4.97 eV, as in HSE06. The band gap in HSE06 is 4.91 eV, and without phonons nothing is absorbed between the two.", "The transition across r²SCAN's least direct gap, at a point near k = (0.48, 0, −0.11), is weak: its Kane energy 2|p|²/m is 0.13 eV, as a mean over polarisations. The first transition at that point whose mean Kane energy is 1 eV or more lies 0.32 eV higher.", "The polarisations' onsets lie close together: their spread, from where one reaches 1 per μm to where all do, is 0.05 eV.", "Up to 12 eV, the mean ε₂, smoothed by 0.1 eV, has peaks of 5.4 at 6.6 eV and 3.2 at 10.2 eV.", "In a magnet one shift for all transitions is crude, and those within an ion's own shell, which colour many such crystals, are missing. Local fields, which are strong in a molecule or a molecular ion, would lower the index most along its bonds, and can halve the birefringence. If p, d or f levels of I form a band edge, spin–orbit coupling mixes them, which can brighten a weak or forbidden transition, though not one that parity forbids. r²SCAN misplaces the f levels of Gd, so the transitions from or to them are unreliable.", "The onsets share the error of HSE06's gap. In our tests on crystals other than halides to which it gave 4 to 6 eV, HSE06 missed 14 measured band gaps by 0.4 eV on average, nearly always too narrow, and 28 edges of absorption by as much, either way.", "The remaining notes are on the crystal's structure and ground state.", "The crystal lies 5 meV per atom above another structure of this formula, one from the Materials Project in space group P2_1/c too but with its atoms arranged differently.", "The magnetic order is undecided, since the lowest states are too close to rank with confidence."]}, "run_times": {"this_property": ["HSE06 single point with band energies (52 atoms, 6 k-points, bands at 8 k-points, spin-polarised): 2.0 min on 32 vCPUs (AMD EPYC).", "r²SCAN single point with independent-particle optics (52 atoms, 60 k-points, 30-point k-mesh for the optics, 475 bands, k·p interpolation between the k-points, spin-polarised): 4.2 min on 16 vCPUs (AMD EPYC).", "r²SCAN single point with independent-particle optics (52 atoms, 60 k-points, 1 k-point for the optics, 141 empty bands, spin-polarised): 5.0 min on 16 vCPUs (AMD EPYC).", "Together these used 3.5 vCPU-hours."]}}